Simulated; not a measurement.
{"fragment": "Mo(NH)Cl3", "formula": "MoHNCl3", "face": "β-Mo₂N(001)", "about": "Part of a network of reactions for the thermal atomic layer deposition of Mo2N on itself. The slab was cut from the crystal at rev-vdW-DF2's lattice (a = 4.244, c = 7.987 Å), and is 10.3 Å thick, with its lowest 67% of atoms held and Mo and N outermost. In rev-vdW-DF2 it had the lowest surface energy of 12 endings with the film's own formula, of 8 low-index faces that aren't polar, each in its smallest cell. In rev-vdW-DF2's tests of this slab with Cl, CO and an adatom, a finer k-mesh than the energies' moved an energy of adsorption by up to 0.03 eV (1.3%), a wider cell (where the site was the same) by 0.01 eV (0.4%), and more held layers by 0.01 eV (0.6%), where the percentages are of those energies' mean size. In rev-vdW-DF2 3.5% of the bulk crystal's phonon modes are imaginary, down to 125i cm⁻¹, so it may distort, though this slab didn't. By that functional's static energies this ending would take up more N wherever the film is stable, so a lone fragment here binds to a face that would probably be partly covered. Vibrations are taken on a rigid slab, so by the reduced mass the stretch of a bond to one of its N, other than H's, can be a quarter or more too low. The film is taken to be this form of the crystal, though it may grow in another, or be amorphous.", "method": "Plane-wave PAW DFT. rev-vdW-DF2 made the structures and vibrations, from starts that learned potentials proposed, and r²SCAN+rVV10, optB88-vdW and RPBE are single points on those structures. optB88-vdW is close kin to rev-vdW-DF2, so their agreement shows little, and RPBE has no dispersion, so it binds large fragments too weakly. A star marks what is adsorbed. Each fragment is alone in its cell on a clean face, where a film that grows is crowded and rough. Energies are electronic, with no zero-point energy unless they say so. The slab is Mo72N36, with its lowest 72 atoms held, in a cell of 1.08 nm² by 25 Å, with a dipole correction. Its k-mesh is 2×2 shifted for structures and 3×3 shifted for energies, which are extrapolated from a Gaussian smearing of 0.2 eV. Each energy had a search for lower electronic states. rev-vdW-DF2's also tested for a magnet, and the other methods have spin only where it found one. Free molecules and solids were relaxed in rev-vdW-DF2 too, in cells and meshes of their own, and each method has one cutoff for them and the slab. Atoms count as bonded within 1.22 times the sum of their covalent radii plus 0.1 Å, and hollows of different stacking aren't told apart. Wavenumbers are with the slab held still, so by the reduced mass the stretch of a bond to one of its atoms is too low, by up to about half where that atom is much the lighter.", "search": "The learned potential PET-MAD relaxed 112 starts, which were made by docking it at random sites. It then tried 96 changes to the lowest. Another learned potential relaxed 144 more starts. DFT relaxed 2 of the proposed structures.", "known_errors": ["Against 9 binding energies of H, O and small molecules on Ru, Rh and Ir, derived from measurements, the mean absolute error was 0.33 eV (29% of the mean size) in rev-vdW-DF2, 0.49 (43%) in r²SCAN+rVV10, 0.33 (29%) in optB88-vdW and 0.29 (25%) in RPBE. In rev-vdW-DF2, all of them were too strong. RPBE's error is mostly that of NH₃ and two alkanes, which it binds too weakly or not at all. In rev-vdW-DF2, 7 differences between them of over 0.2 eV (0.61 on average) were 25% off, and 100% had the right sign. So rev-vdW-DF2 missed our pass mark (0.2 eV and 25%, with differences under 50% off and 85% right in sign). Trends between faces are barely tested. No measured case had a halogen, a precursor or a large ligand, or was on Mo or a compound.", "In all 26 whole reactions that were checked against tabulated enthalpies (of metal halides, carbonyls and RuO₄), all four methods put the way from the gaseous precursor to the film too far uphill, by a mean 1.6 to 1.9 eV a molecule (47% to 57% of the mean size). Their spread doesn't show this error, and how it's shared among the steps is unknown.", "A random 75 early fragments were searched again, about three times as hard and from another seed. In rev-vdW-DF2 that found a state over 0.1 eV lower (3% of a mean formation energy) in 6 of them, by at most 0.8 eV. The larger ones among them had had about 50 to 65 starts on PET-MAD, where later ones have 112."], "first_starts_that_became_something_else_on_PET-MAD": {"Mo(NH)Cl2* + Cl*": 29, "Mo(NH)Cl* + 2 Cl*": 10, "MoNCl3* + H*": 1, "MoHNCl3*": 1}, "formation_energy_eV": {"reaction": "Mo(solid) + 3 HCl(g) + NH3(g) → Mo(NH)Cl3* + 2.5 H2(g)", "rev-vdW-DF2": -5.48, "r²SCAN+rVV10": -5.88, "optB88-vdW": -5.76, "RPBE": -3.62, "range": "2.26 eV, 44% of their mean size (0.40 eV without RPBE)", "signs": "agree"}, "in_rev-vdW-DF2": {"bonded": "Mo to 4 Mo; Cl to 1 Mo (×3); N to 1 Mo", "bonds_to_the_slab_Å": {"Mo1–Mo(s)": [2.82, 2.87, 2.87, 2.98], "Cl2–Mo(s)": [2.48], "Cl3–Mo(s)": [2.48], "Cl4–Mo(s)": [2.48], "N5–Mo(s)": [2.02]}, "own_bonds_Å": {"Mo1–Cl2": 2.48, "Mo1–Cl3": 2.44, "Mo1–Cl4": 2.44, "Mo1–N5": 1.87, "N5–H6": 1.03}, "bader_charge_e": -1.28, "bader_charges_e": {"Mo1": 1.17, "Cl2": -0.58, "Cl3": -0.57, "Cl4": -0.57, "N5": -1.11, "H6": 0.38}, "work_function_eV": {"clean": 4.15, "with_it": 4.22}, "d_band_centre_of_the_bonded_atoms_when_clean_eV": -0.3, "largest_move_of_a_slab_atom_Å": 0.14, "wavenumbers_cm-1": "77 88 98 147 154 181 183 201 206 228 259 288 298 471 488 689 744 3371", "poses_and_their_eV_above_it_on_the_structures_mesh": [["Mo to 4 Mo; Cl to 1 Mo (×3); N to 1 Mo", 0.0], ["Mo to 4 Mo; Cl to 1 Mo (×3); N to 1 Mo", 0.17]], "structure_Å": "Mo1 0.00 0.00 1.78; Cl2 -1.73 -1.72 2.24; Cl3 -1.77 1.61 2.24; Cl4 1.60 -1.78 2.24; N5 1.33 1.32 1.80; H6 1.84 1.82 2.53; Mo(s) 1.41 1.40 -0.22; Mo(s) -1.56 -1.55 -0.23; Mo(s) 1.37 -1.54 -0.21; Mo(s) -1.53 1.38 -0.21"}, "doubts": ["Some of these results are doubtful; see the notes after them."], "notes_on_the_results": {"doubts": ["It had the program's warning on its electronic state: density in vacuum."]}, "run_times": ["a search for a fragment's poses with the learned potential PET-MAD (114 atoms): 699 s on 16 vCPUs (AMD EPYC).", "relaxations with a learned potential, and not DFT (114 atoms): 23 s on one shared H100.", "rev-vdW-DF2 relaxation of a slab, 3 runs (108 to 114 atoms): 56 to 202 s each on 16 vCPUs (AMD EPYC).", "rev-vdW-DF2 single point on a slab, with a search for lower electronic states, 3 runs (108 to 114 atoms): 35 to 664 s each on 16 vCPUs (AMD EPYC, Intel Xeon).", "r²SCAN+rVV10 single point on a slab, with a search for lower electronic states, 2 runs (108 to 114 atoms): 332 to 389 s each on 16 vCPUs (Intel Xeon).", "optB88-vdW single point on a slab, with a search for lower electronic states, 2 runs (108 to 114 atoms): 78 to 247 s each on 16 vCPUs (AMD EPYC, Intel Xeon).", "RPBE single point on a slab, with a search for lower electronic states, 2 runs (108 to 114 atoms): 124 to 180 s each on 16 vCPUs (Intel Xeon).", "rev-vdW-DF2 force constants of an adsorbate by finite differences in the DFT code (114 atoms): 678 s on 16 vCPUs (AMD EPYC)."]}